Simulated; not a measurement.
{"formula": "TiAl3", "space_group": "I4/mmm", "property": "electric field gradients and quadrupole couplings", "method": {"name": "r²SCAN", "program": "dft", "known_error": "In our tests on 74 crystals, 83 quadrupole couplings of various elements lay typically 10% from the measured ones, and within 25% four times in five, though small ones can be far off."}, "notes": ["The gradients are for atoms at rest. Vzz is the tensor's principal value of largest size. A coupling is the size of eQVzz/h, for the isotope's tabulated quadrupole moment Q (Stone, IAEA, INDC(NDS)-0833, 2021). A site's number counts its element's sites in the structure's order."], "caution": "Some of these results are doubtful; see the notes after them.", "structure": {"cell": {"a": 3.853, "c": 33.607}, "sites": [["Ti", "4e", 0, 0, 0.0583], ["Ti", "4e", 0, 0, 0.3136], ["Al", "4c", 0, 0.5, 0], ["Al", "4d", 0, 0.5, 0.25], ["Al", "4e", 0, 0, 0.1873], ["Al", "4e", 0, 0, 0.4377], ["Al", "8g", 0, 0.5, 0.1236]], "relaxed_in": "r²SCAN", "starting_structure": "a calculated one from the Materials Cloud three-dimensional crystals database, as copied in the data set Massive Atomic Diversity"}, "values": {"sites": {"Ti1": {"Vzz_1e21_V_per_m2": -1.04, "asymmetry": 0.0, "isotope": "49Ti", "quadrupole_coupling_size_MHz": 6.2, "highest_NQR_line_MHz": 1.33}, "Ti2": {"Vzz_1e21_V_per_m2": -2.53, "asymmetry": 0.0, "isotope": "49Ti", "quadrupole_coupling_size_MHz": 15.1, "highest_NQR_line_MHz": 3.24}, "Al1": {"Vzz_1e21_V_per_m2": 2.3, "asymmetry": 0.05, "Vzz_axis": "at right angles to c", "isotope": "27Al", "quadrupole_coupling_size_MHz": 8.16, "highest_NQR_line_MHz": 2.45}, "Al2": {"Vzz_1e21_V_per_m2": -1.04, "asymmetry": 0.0, "Vzz_axis": "along c", "isotope": "27Al", "quadrupole_coupling_size_MHz": 3.69, "highest_NQR_line_MHz": 1.11}, "Al3": {"Vzz_1e21_V_per_m2": 3.2, "asymmetry": 0.0, "Vzz_axis": "along c", "isotope": "27Al", "quadrupole_coupling_size_MHz": 11.4, "highest_NQR_line_MHz": 3.41}, "Al4": {"Vzz_1e21_V_per_m2": 2.72, "asymmetry": 0.0, "Vzz_axis": "along c", "isotope": "27Al", "quadrupole_coupling_size_MHz": 9.66, "highest_NQR_line_MHz": 2.9}, "Al5": {"Vzz_1e21_V_per_m2": -0.9, "asymmetry": 0.32, "Vzz_axis": "along c", "isotope": "27Al", "quadrupole_coupling_size_MHz": 3.18, "highest_NQR_line_MHz": 0.935}}}, "ground_state": {"method": "r²SCAN", "program": "dft", "energy_above_hull_meV_per_atom": 0, "magnetic_order": "none"}, "notes_on_the_results": {"notes": ["By Löwdin's projections, Al1's p orbital along the axis of Vzz holds 0.66 electrons, and the two across it 0.82 each on average; Al3's p orbital along the axis of Vzz holds 0.57 electrons, and the two across it 0.78 each on average; Al4's p orbital along the axis of Vzz holds 0.61 electrons, and the two across it 0.79 each on average. These counts move charge from anions to cations, so they compare only between sites with like neighbours, and to about 0.03 electron. They can explain a change of tens of percent in a gradient, but no smaller one.", "At Ti1 and Ti2, a coarser mesh of k-points may change the gradient by up to a quarter, or by 0.04 × 10²¹ V/m² where it is small."]}, "run_times": {"this_property": ["r²SCAN single point with electric field gradients (16 atoms, 784 k-points): 9 s on 16 vCPUs (Intel Xeon).", "r²SCAN single point with electric field gradients (16 atoms, 324 k-points): 9 s on 4 vCPUs (AMD EPYC).", "r²SCAN single point (16 atoms, 324 k-points): 12 s on 4 vCPUs (AMD EPYC).", "Together these used 3.8 vCPU-minutes."]}}